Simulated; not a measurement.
{"formula": "La2MgIr4Sn3", "space_group": "P-4m2", "property": "Mössbauer parameters", "of": {"nucleus": "119Sn"}, "method": {"name": "r²SCAN", "program": "dft", "known_error": "In our tests its isomer shifts missed 27 measured ones by 0.12 mm/s on average, and its splittings were typically a quarter off, and too large for tin(II)."}, "notes": ["The parameters are for atoms at rest. Velocities are for the γ ray of 23.87 keV. The splitting has the sign of eQVzz, for the excited level's tabulated quadrupole moment Q of −132 mb (Stone, IAEA, INDC(NDS)-0833, 2021). A site's number counts its element's sites in the structure's order.", "The isomer shift is against CaSnO₃ or SnO₂, from the density at the nucleus by a straight line that is fitted to the measured shifts of 27 sites. How well it ranks similar crystals hasn't been tested.", "Spin–orbit coupling is left out, which can move the gradients at and beside Ir and Sn. In our tests it moved some heavy elements' by next to nothing, and Bi's in Bi₂Se₃ by over half."], "values": {"sites": {"Sn1": {"isomer_shift_mm_per_s": 1.55, "quadrupole_splitting_mm_per_s": 0.28, "Vzz_1e21_V_per_m2": -3.42, "asymmetry": 0, "Vzz_axis": "along c"}, "Sn2": {"isomer_shift_mm_per_s": 1.49, "quadrupole_splitting_mm_per_s": 0.54, "Vzz_1e21_V_per_m2": -6.51, "asymmetry": 0.06, "Vzz_axis": "along c (towards a neighbouring Ir)"}}, "mean_isomer_shift_mm_per_s": 1.51}, "structure": {"cell": {"a": 4.376, "c": 11.255}, "sites": [["La", "2g", 0, 0.5, 0.2507], ["Mg", "1a", 0, 0, 0], ["Ir", "1c", 0.5, 0.5, 0.5], ["Ir", "1d", 0, 0, 0.5], ["Ir", "2g", 0, 0.5, 0.8611], ["Sn", "1b", 0.5, 0.5, 0], ["Sn", "2g", 0, 0.5, 0.6284]], "relaxed_in": "r²SCAN", "starting_structure": "a calculated one from the Alexandria database"}, "ground_state": {"method": "r²SCAN", "program": "dft", "energy_above_hull_meV_per_atom": 37, "magnetic_order": "none"}, "notes_on_the_results": {"notes": ["By Löwdin's projections, Sn1's valence shell holds 1.44 s and 3.06 p electrons, of which the p orbital along the axis of Vzz holds 0.99 electrons, and the two across it 1.03 each on average; Sn2's valence shell holds 1.34 s and 2.88 p electrons, of which the p orbital along the axis of Vzz holds 0.99 electrons, and the two across it 0.95 each on average. These counts move charge from anions to cations, so they compare only between sites with like neighbours, and to about 0.03 electron. In our tests an imbalance of under 0.2 electron followed the gradient poorly. In a few test crystals an s electron was worth about +3.6 mm/s of shift, and a p electron −0.4."]}, "run_times": {"this_property": ["r²SCAN single point with electric field gradients (10 atoms, 1,690 k-points): 25 s on 16 vCPUs (AMD EPYC).", "r²SCAN single point with electric field gradients (10 atoms, 864 k-points): 48 s on 4 vCPUs (AMD EPYC).", "r²SCAN single point (10 atoms, 384 k-points): 33 s on 4 vCPUs (AMD EPYC).", "Together these used 12 vCPU-minutes."]}}